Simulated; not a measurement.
{"material": "amorphous SiO₂/largely crystalline HfO₂ with an oxide layer of 75% Pm and 25% Sn", "family": "dipole layers between amorphous silica and largely crystalline hafnia", "design": {"dopant": "Sn", "codopant": "Pm", "share": 75}, "added_cations_1e14_per_cm2": {"Pm": 5.44, "Sn": 1.81}, "method": "Learned potentials made this structure. NEP89 quenched the two films, and PET-MAD relaxed them, and then, with every mass set to 25 u, melted the middle of the stack at 5000 K, held it at 3200 K for 4.5 ps, cooled it to 1400 K in 9 ps and then to 100 K, and relaxed it. r²SCAN in our DFT code at 500 eV (PAW, Γ point, dipole correction) then relaxed it for up to 12 steps, towards 0.12 eV/Å. Atoms tagged 0 stayed where the potentials put them, and those tagged 2 moved as one body. The undoped stacks' and crystalline oxides' values were calculated beforehand in our DFT code, with the same PAW files. A threshold shift is the vacuum step of a blank, which is the same stack with a layer of HfO₂, less this stack's. The learned potential is poor for open 4f shells, so it melted La in place of Pm, and only the DFT relaxation tells the two apart. There Pm is trivalent, with its 4f electrons held in the core, so their levels are left out of the gap.", "check_against_measurements": "This method missed its check: for six elements, differences between mean shifts were 0.32 V off, where 0.25 was allowed and predicting no change gives 0.44. That supports a large change's direction, and not its size. The other quantities are unchecked. No measured shift was compared for Pm. No measured shift was compared for Sn.", "limits": "There is no silicon channel, gate metal or fixed charge, and the layer was put at the interface by hand. The potentials have no explicit long-range electrostatics. PET-MAD's energies favour large dipoles more than r²SCAN's do, so it probably exaggerates differences between layers. The slab's free faces can set its gap. The melt's height is fixed by an assumed volume for each oxide, which the added thickness mostly repeats.", "note": "This is one small glass. Its step scatters from glass to glass by 0.6 to 1.2 V, depending on the layer, so only the mean of many is a prediction. A state's shares are as our DFT code divides it among the atoms, and another division would give other shares.", "caution": "Some of these results are doubtful; see the notes after them.", "zero_of_the_shifts": "The blank only adds HfO₂ to HfO₂, which should shift nothing, yet its vacuum step lies 0.26 ± 0.05 V from that of the stack with no layer, for an unknown cause. So the zero of these shifts is unsure by about that much, and those from the blank were mostly more negative than the measured ones.", "threshold_shift_of_all_cells_V": {"mean": -0.425, "standard_error": 0.08, "cells": 123, "mean_from_the_stack_with_no_layer": -0.168}, "r2SCAN": {"vacuum_step_hafnia_less_silica_eV": -1.053, "slab_gap_eV": 3.174, "highest_filled_state_shares": {"Si": 0.0, "O": 0.93, "Hf": 0.03, "Pm": 0.03, "Sn": 0.0}, "lowest_empty_state_shares": {"Si": 0.06, "O": 0.57, "Hf": 0.01, "Pm": 0.03, "Sn": 0.33}, "threshold_shift_V": -0.779, "largest_force_left_eV_per_angstrom": 1.167, "dopants": {"Pm": {"effective_coordination_number": 5.59, "oxygen_bond_angstrom": 2.35, "share_of_its_oxygens_on_Si": 0.56, "share_of_its_oxygens_on_Hf": 0.48}, "Sn": {"effective_coordination_number": 5.22, "oxygen_bond_angstrom": 2.047, "share_of_its_oxygens_on_Si": 1.0, "share_of_its_oxygens_on_Hf": 0.0}}, "Si_O_Si_bridges": 37, "oxygens_on_one_Si": 22, "O_O_bonds": 0}, "structure_from_the_learned_potentials": {"cell_angstrom": [10.5, 10.5, 30.0], "elements": "Si O O O O Si O Si O O O O O O O O Si O O O O Si Si O Si Si Si Si O O O O O O O O O Si O O O Si Si O O O Si O Si Si Si Si O O Si O O O O O O O Si Si O O Si Si O Si O O Hf O O O Hf O O Hf O Hf Hf Hf O O O Hf Hf Hf O O O O O O O O O O O Hf O Hf Hf O O O Hf Hf O Hf O Hf O O O O O Hf Hf O O O O O Hf O O O O Hf Hf O Hf O O O O O O O Hf Hf Pm O Sn O O O O Sn Pm O O O Pm Pm O O O O Pm Pm O", "tags": "111110011001101000000000011101110111111111001001100110110110101100000001212111111121211212121212122122221121111111212222212221112212211122221222111111111111111111111", "positions_angstrom": [[1.234, 0.57, 11.922], [0.248, 2.609, 16.449], [9.279, 3.565, 14.357], [7.867, 6.072, 14.298], [4.117, 10.498, 10.726], [8.188, 0.898, 7.088], [1.486, 5.811, 5.44], [4.086, 0.113, 12.346], [9.42, 7.974, 12.928], [5.612, 6.841, 7.436], [10.018, 4.666, 8.699], [8.243, 1.349, 11.359], [5.448, 0.795, 12.972], [2.063, 1.444, 8.06], [8.639, 8.908, 10.697], [3.98, 1.221, 6.111], [5.26, 0.381, 6.682], [0.76, 6.857, 7.755], [5.217, 0.581, 8.282], [10.128, 4.132, 6.192], [8.543, 2.496, 7.415], [6.962, 6.324, 8.235], [1.515, 7.2, 6.349], [6.756, 0.891, 6.276], [4.861, 9.972, 9.39], [7.369, 6.984, 15.553], [9.479, 2.18, 10.814], [8.523, 9.818, 15.921], [9.312, 0.175, 6.114], [1.376, 7.581, 11.825], [8.211, 6.326, 11.467], [0.761, 9.871, 12.975], [3.102, 7.544, 6.562], [0.234, 1.85, 11.934], [4.084, 9.256, 13.283], [2.679, 0.951, 12.619], [6.248, 9.394, 9.959], [0.519, 8.238, 13.016], [1.438, 0.025, 10.404], [10.267, 1.71, 9.437], [6.771, 5.386, 9.583], [4.553, 1.061, 17.005], [1.259, 4.335, 6.153], [4.125, 8.691, 8.697], [1.547, 5.655, 10.065], [7.865, 5.227, 7.369], [2.407, 1.551, 6.429], [6.801, 8.347, 12.642], [8.163, 7.913, 11.903], [0.943, 5.465, 8.576], [9.067, 4.085, 7.448], [7.726, 9.163, 9.383], [3.14, 5.596, 12.282], [0.387, 9.993, 7.979], [9.551, 3.615, 16.026], [4.049, 0.564, 18.56], [1.448, 0.438, 5.733], [8.104, 3.314, 16.774], [10.05, 5.244, 16.009], [7.754, 7.709, 8.667], [8.866, 3.753, 10.809], [8.077, 10.421, 8.434], [7.638, 4.892, 10.898], [1.702, 5.96, 11.671], [0.643, 8.482, 5.796], [5.111, 9.277, 6.357], [0.287, 9.986, 6.356], [4.492, 8.036, 7.24], [2.027, 2.975, 5.696], [0.948, 0.635, 8.98], [1.867, 4.512, 7.656], [0.472, 5.188, 12.47], [8.461, 9.698, 23.022], [8.664, 4.512, 19.088], [4.581, 9.691, 24.508], [8.051, 10.217, 17.38], [10.365, 0.998, 20.508], [0.962, 0.759, 18.768], [6.21, 7.949, 18.738], [2.218, 6.202, 19.212], [3.555, 7.959, 18.989], [4.912, 7.922, 20.47], [0.627, 0.937, 24.119], [2.227, 9.682, 19.154], [7.346, 0.949, 22.739], [8.702, 6.286, 20.898], [7.196, 6.063, 16.871], [5.878, 0.944, 24.132], [7.468, 6.193, 19.136], [3.218, 6.182, 23.028], [3.508, 9.81, 20.832], [1.772, 9.684, 24.546], [6.025, 6.166, 20.573], [4.581, 6.186, 24.51], [3.502, 6.201, 20.922], [1.773, 6.182, 24.547], [4.714, 5.533, 15.79], [7.026, 6.198, 24.56], [1.776, 2.683, 24.546], [0.766, 6.233, 20.754], [4.631, 4.442, 22.545], [0.629, 7.935, 24.123], [4.627, 0.939, 22.547], [0.628, 4.434, 24.122], [6.028, 4.209, 16.449], [6.181, 4.489, 18.645], [4.584, 2.694, 24.502], [6.009, 3.631, 14.559], [7.397, 2.817, 19.018], [10.13, 7.954, 20.475], [3.53, 4.649, 18.864], [5.012, 0.963, 20.446], [8.839, 7.821, 18.837], [10.178, 4.509, 20.406], [9.874, 0.949, 22.535], [3.611, 2.606, 20.785], [9.878, 7.943, 22.54], [4.631, 7.934, 22.55], [9.831, 9.698, 24.493], [5.878, 4.444, 24.134], [8.464, 6.198, 23.028], [8.802, 9.771, 20.713], [7.349, 7.946, 22.742], [7.027, 2.695, 24.554], [7.024, 9.695, 24.552], [6.03, 9.605, 20.722], [4.788, 4.425, 20.393], [8.755, 2.382, 20.543], [2.1, 0.934, 22.731], [9.832, 6.192, 24.501], [2.184, 9.413, 16.956], [8.462, 2.698, 23.024], [3.217, 9.685, 23.029], [0.844, 9.69, 20.767], [7.459, 9.519, 19.178], [5.016, 10.3, 16.049], [9.876, 4.446, 22.539], [2.104, 7.933, 22.738], [7.348, 4.451, 22.744], [2.1, 4.434, 22.733], [6.085, 2.829, 20.572], [9.834, 2.694, 24.495], [5.88, 7.942, 24.137], [3.216, 2.686, 23.024], [1.455, 0.67, 15.488], [0.741, 7.375, 14.388], [5.935, 9.574, 14.108], [8.443, 8.155, 15.817], [1.008, 8.007, 18.964], [0.835, 4.75, 18.745], [2.257, 6.536, 17.166], [9.838, 5.579, 14.007], [5.131, 5.542, 13.409], [6.61, 4.283, 11.985], [10.103, 9.971, 15.765], [0.781, 2.775, 20.562], [4.069, 7.774, 16.705], [2.076, 2.859, 18.43], [5.986, 7.775, 15.115], [7.646, 10.482, 14.7], [6.718, 0.906, 19.178], [5.566, 2.336, 17.227], [7.395, 2.32, 13.279], [0.313, 7.639, 16.762], [3.179, 1.755, 16.457]]}, "structure_after_r2SCAN": {"cell_angstrom": [10.5, 10.5, 30.0], "elements": "Si O O O O Si O Si O O O O O O O O Si O O O O Si Si O Si Si Si Si O O O O O O O O O Si O O O Si Si O O O Si O Si Si Si Si O O Si O O O O O O O Si Si O O Si Si O Si O O Hf O O O Hf O O Hf O Hf Hf Hf O O O Hf Hf Hf O O O O O O O O O O O Hf O Hf Hf O O O Hf Hf O Hf O Hf O O O O O Hf Hf O O O O O Hf O O O O Hf Hf O Hf O O O O O O O Hf Hf Pm O Sn O O O O Sn Pm O O O Pm Pm O O O O Pm Pm O", "tags": "111110011001101000000000011101110111111111001001100110110110101100000001212111111121211212121212122122221121111111212222212221112212211122221222111111111111111111111", "positions_angstrom": [[1.263, 0.672, 11.878], [0.072, 2.7, 16.053], [9.083, 3.606, 13.978], [7.615, 6.147, 13.998], [4.09, 10.572, 10.653], [8.188, 0.898, 7.088], [1.486, 5.811, 5.44], [4.041, 0.172, 12.264], [9.581, 7.911, 12.982], [5.612, 6.841, 7.436], [10.018, 4.666, 8.699], [8.251, 1.426, 11.418], [5.412, 0.828, 12.861], [2.063, 1.444, 8.06], [8.731, 8.875, 10.653], [3.98, 1.221, 6.111], [5.26, 0.381, 6.682], [0.76, 6.857, 7.755], [5.217, 0.581, 8.282], [10.128, 4.132, 6.192], [8.543, 2.496, 7.415], [6.962, 6.324, 8.235], [1.515, 7.2, 6.349], [6.756, 0.891, 6.276], [4.861, 9.972, 9.39], [7.144, 7.004, 15.296], [9.493, 2.206, 10.822], [8.542, 9.83, 15.624], [9.312, 0.175, 6.114], [1.421, 7.657, 11.693], [8.388, 6.275, 11.521], [0.748, 9.963, 12.836], [3.102, 7.544, 6.562], [0.276, 1.95, 11.883], [4.08, 9.248, 13.077], [2.693, 1.054, 12.586], [6.261, 9.404, 9.974], [0.717, 8.34, 12.963], [1.498, 0.096, 10.385], [10.232, 1.682, 9.427], [6.798, 5.452, 9.613], [4.492, 1.068, 16.613], [1.259, 4.335, 6.153], [4.125, 8.691, 8.697], [1.572, 5.671, 10.02], [7.865, 5.227, 7.369], [2.407, 1.551, 6.429], [6.958, 8.428, 12.579], [8.312, 7.936, 11.913], [0.943, 5.465, 8.576], [9.067, 4.085, 7.448], [7.738, 9.162, 9.388], [3.177, 5.664, 12.147], [0.387, 9.993, 7.979], [9.382, 3.692, 15.653], [3.994, 0.54, 18.144], [1.448, 0.438, 5.733], [7.96, 3.258, 16.339], [9.811, 5.356, 15.574], [7.754, 7.709, 8.667], [8.916, 3.784, 10.725], [8.077, 10.421, 8.434], [7.694, 4.877, 10.857], [1.73, 6.034, 11.597], [0.643, 8.482, 5.796], [5.111, 9.277, 6.357], [0.287, 9.986, 6.356], [4.492, 8.036, 7.24], [2.027, 2.975, 5.696], [0.948, 0.635, 8.98], [1.867, 4.512, 7.656], [0.519, 5.259, 12.409], [8.514, 9.614, 22.465], [8.796, 4.438, 18.522], [4.633, 9.608, 23.952], [8.464, 10.366, 17.14], [10.38, 0.899, 19.943], [1.001, 0.75, 18.159], [6.361, 7.881, 18.328], [2.285, 6.084, 18.562], [3.66, 7.893, 18.229], [4.916, 7.866, 19.855], [0.679, 0.853, 23.562], [2.279, 9.554, 18.608], [7.399, 0.866, 22.182], [8.79, 6.187, 20.371], [6.974, 5.972, 16.508], [5.931, 0.86, 23.576], [7.546, 6.121, 18.68], [3.271, 6.099, 22.471], [3.547, 9.612, 20.29], [1.824, 9.601, 23.99], [6.093, 6.108, 20.118], [4.634, 6.102, 23.953], [3.558, 6.123, 20.297], [1.826, 6.098, 23.99], [4.44, 5.651, 15.386], [7.079, 6.114, 24.004], [1.829, 2.599, 23.989], [0.836, 6.11, 20.147], [4.684, 4.358, 21.988], [0.682, 7.851, 23.567], [4.68, 0.856, 21.99], [0.681, 4.351, 23.566], [5.566, 4.314, 16.273], [6.32, 4.419, 18.271], [4.636, 2.61, 23.945], [5.766, 3.65, 14.422], [7.462, 2.71, 18.417], [10.217, 7.828, 19.944], [3.814, 4.601, 18.12], [5.111, 0.887, 19.933], [8.953, 7.717, 18.309], [10.266, 4.376, 19.865], [9.926, 0.865, 21.978], [3.636, 2.574, 20.21], [9.931, 7.859, 21.983], [4.684, 7.85, 21.993], [9.884, 9.614, 23.936], [5.93, 4.361, 23.578], [8.517, 6.114, 22.471], [8.855, 9.644, 20.24], [7.402, 7.862, 22.185], [7.079, 2.612, 23.998], [7.076, 9.612, 23.995], [6.07, 9.545, 20.228], [4.925, 4.385, 19.873], [8.826, 2.285, 19.937], [2.153, 0.851, 22.174], [9.885, 6.109, 23.944], [2.026, 9.416, 16.527], [8.515, 2.615, 22.467], [3.27, 9.602, 22.473], [0.887, 9.628, 20.173], [7.535, 9.448, 18.732], [4.967, 10.299, 15.712], [9.928, 4.362, 21.982], [2.157, 7.849, 22.181], [7.401, 4.368, 22.187], [2.153, 4.35, 22.176], [6.145, 2.731, 20.076], [9.887, 2.61, 23.938], [5.932, 7.858, 23.58], [3.269, 2.602, 22.468], [1.174, 0.826, 15.528], [1.286, 7.704, 14.304], [5.907, 9.589, 13.94], [8.194, 8.185, 15.642], [1.088, 7.885, 18.446], [1.074, 4.463, 18.31], [2.014, 6.404, 16.599], [9.518, 5.558, 13.569], [5.1, 5.465, 13.202], [6.667, 4.257, 11.913], [10.082, 9.754, 15.202], [0.846, 2.611, 20.179], [3.51, 7.818, 15.78], [2.389, 2.678, 18.352], [5.778, 7.791, 14.869], [7.575, 10.587, 14.545], [6.727, 0.817, 18.659], [5.507, 2.311, 16.93], [7.211, 2.31, 13.256], [0.151, 7.633, 16.335], [3.131, 1.81, 16.124]]}, "notes_on_the_results": {"known_limit": "Where our DFT code holds a lanthanide's 4f shell in the core, it uses pslibrary's PAW files with an added f projector. That projector was set by agreement with VASP, so a repeat in VASP isn't wholly independent. "}, "run_times": ["melt and quench of 2 cells with the learned potential PET-MAD, 64 runs (165 atoms): 2,199 to 6,314 s each on 4 vCPUs (AMD EPYC, Intel Xeon).", "r²SCAN relaxation in our DFT code, 126 runs (165 atoms): 157 to 1,215 s each on 16 vCPUs (AMD EPYC, Intel Xeon).", "HSE06 single point in our DFT code, 4 runs (165 atoms): 413 to 1,012 s each on 16 vCPUs (AMD EPYC, Intel Xeon)."]}